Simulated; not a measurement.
{"formula": "PbPuO5", "space_group": "C2/c", "property": "refractive index and optical absorption", "method": {"name": "r²SCAN by independent particles, moved to HSE06's gap, without excitons, local fields, phonons or spin–orbit coupling", "program": "dft", "known_error": "We have no test on magnets, and in our tests on 54 other crystals with direct gaps over 1.2 eV, it missed the refractive index measured below the gap by 3% on average."}, "notes": ["Spin–orbit coupling, which is left out, narrows the band gap by an estimated 0.12 eV, and may move the onsets by as much.", "The onsets share the error of HSE06's gap. In our three tests on gaps that end in an empty f level, HSE06 without spin–orbit coupling lay 0 to 1.1 eV above the measured optical gap.", "Coordinates of k are in the reciprocal axes of the conventional cell.", "The remaining notes are on the crystal's structure and ground state.", "With spin–orbit coupling a gap in r²SCAN is usually too narrow, so it needn't be nearer the real one than the gap without.", "r²SCAN can choose the wrong magnetic order, or give one to a crystal that really has none."], "caution": "The crystal's structure or ground state is in some doubt; see the notes after the results.", "structure": {"cell": {"a": 9.608, "b": 6.675, "c": 8.444, "beta": 115.9}, "sites": [["Pb", "4e", 0, 0.442, 0.25], ["Pu", "4a", 0, 0, 0], ["O", "4e", 0, 0.0873, 0.25], ["O", "8f", 0.0195, 0.2782, 0.9736], ["O", "8f", 0.2106, 0.0334, 0.61]], "relaxed_in": "r²SCAN", "starting_structure": "a calculated one from the Alexandria database"}, "values": {"refractive_index_at_long_wavelengths": 2.45, "electronic_permittivity": 5.98, "refractive_index_at_589_nm": 2.84, "refractive_index_at_589_nm_by_polarisation": {"at 15° from c": 2.74, "along b": 2.88, "at 11° from a": 2.92}, "birefringence_at_long_wavelengths": 0.274, "birefringence_at_589_nm": 0.183, "abbe_number": null, "onset_of_direct_absorption_at_1_per_μm_eV": 1.9, "onset_above_band_gap_eV": 0.0, "onset_of_direct_absorption_at_10_per_μm_eV": 2.23, "direct_absorption_at_589_nm_per_μm": 5.8, "efficiency_of_an_ideal_solar_cell_0.5_μm_thick_by_direct_absorption_percent": 24.8}, "ground_state": {"method": "r²SCAN", "program": "dft", "energy_above_hull_meV_per_atom": 228, "magnetic_order": "ferrimagnetic"}, "notes_on_the_results": {"notes": ["Every transition is moved up by 1.39 eV, which makes the least direct gap 1.90 eV, as in HSE06. That is also its band gap, to within 0.02 eV.", "The transition across r²SCAN's least direct gap, at a point near k = (0.18, 0, −0.28), is weak: its Kane energy 2|p|²/m is 0.11 eV, as a mean over polarisations. No transition at that point up to 3.0 eV higher has a mean Kane energy of 1 eV.", "Some polarisation reaches 1 per μm at 1.90 eV, and at 2.13 eV all of them do, a spread of 0.23 eV. The first polarisation lies nearly perpendicular to the bc plane and the last at 8° from c, 88° apart.", "Up to 9 eV, the mean ε₂, smoothed by 0.1 eV, has 6 peaks, of which the lowest in energy and the most prominent are 3.2 at 2.4 eV, 7.1 at 3.8 eV, 6.0 at 5.8 eV and 6.1 at 7.0 eV.", "Light of 589 nm lies above the direct gap, so the index there is the real part of a complex one, which we haven't tested and which can change fast with the wavelength. The mean index doesn't rise from 656 nm to 486, where it is 2.93 and 2.49, so it has no Abbe number.", "Sunlight (AM1.5G) offers 17.1 mA/cm² above the band gap of 1.89 eV, of which a film 500 nm thick on a mirror, with no reflection at its front, absorbs 16.9. With only the radiative loss of a perfect absorber with that gap, a film's efficiency would be 24.8%. That is as uncertain as the absorption near the edge.", "The shift exceeds the gap that it corrects, so the strength of the absorption near the edge is uncertain. Where that absorption is strong, the index is uncertain too, even at long wavelengths. In a magnet one shift for all transitions is crude, and those within an ion's own shell, which colour many such crystals, are missing. If p, d or f levels of Pb and Pu form a band edge, spin–orbit coupling mixes them, which can brighten a weak or forbidden transition, though not one that parity forbids, and can shrink the spread between polarisations. r²SCAN misplaces the f levels of Pu, so the transitions from or to them are unreliable.", "HSE06 loses the moments that r²SCAN has, so its gap is that of a state without any.", "The remaining notes are on the crystal's structure and ground state.", "Where a spin is spread over several atoms, as here, the gap in r²SCAN was typically about half of HSE06's in our tests."]}, "run_times": {"this_property": ["HSE06 single point with band energies (14 atoms, 45 k-points, bands at 10 k-points, spin-polarised): 9.5 min on 16 vCPUs (Intel Xeon).", "r²SCAN single point with independent-particle optics, 2 runs (14 atoms, 180 k-points, spin-polarised): 96 s (1 k-point for the optics, 44 empty bands) and 8.3 min (74 empty bands, k·p interpolation between the k-points) on 16 vCPUs (Intel Xeon).", "Together these used 5.2 vCPU-hours."]}}